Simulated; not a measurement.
{"formula": "Ca2IrAuN", "space_group": "P4/mmm", "property": "orbital make-up of the electronic states", "method": {"name": "r²SCAN, with Löwdin's projections of the states", "program": "our DFT code", "known_error": "In our tests on 61 crystals, our DFT code and VASP agreed within 0.05 eV on a centre and 1 point on a share nine times in ten, but another choice of orbitals often changes a share by 10 to 60% of itself, and typically moves a centre by 0.1 eV, or by 0.3 for an early metal's d and 0.7 for a metal's p."}, "notes": ["Our DFT code projects the states on free atoms' orbitals, made orthogonal by Löwdin's method, and our own script averages over energy, so counts and shares are approximate.", "A shell's centre is the mean energy of the middle 80% of its filled states, over all its element's atoms, and its marks are the means around their 10% and 90% points. Its count includes its share of the bonds, so a formally empty shell has one too.", "What a shell has below the lowest energy that is counted, as in the 2s bands of N, O and F, is left out, so its count can be short.", "Energies are from the Fermi level, and states are counted down to −12 eV. A shell may have gaps between its marks, so its centre is a mean and needn't be a level. Weight in a distant band can pull a mark far out, and the centre too.", "Densities of states are of both spins, and are converged to about 5%, except beside narrow peaks and in dips. Those at the Fermi level are averaged over about 0.1 eV, so beside a steep edge they take in its tail.", "The rest of the states lies in shells that aren't named, such as most elements' outer s, or in no orbital, as between the atoms. Most metals' empty p shells aren't projected on, so their neighbours' counts and shares take in part of that weight.", "The empty d shell of Ca is projected on for the shares, and not for the counts.", "The d shell of Ca is wide enough to take in part of the neighbours' states, so its weight at the Fermi level can be too high.", "These states are calculated without spin–orbit coupling, which would split Au 5d and Ir 5d."], "values": {"filled_shells": {"Ir 5d": {"electrons_per_atom": 7.8, "centre_eV": -3.01, "lower_mark_eV": -6.3, "upper_mark_eV": -1.3}, "Au 5d": {"electrons_per_atom": 9.9, "centre_eV": -4.51, "lower_mark_eV": -4.9, "upper_mark_eV": -3.9}, "N 2p": {"electrons_per_atom": 4.4, "centre_eV": -5.34, "lower_mark_eV": -7.7, "upper_mark_eV": -2.2}}, "states_at_the_fermi_level_per_eV_per_atom": 0.34, "mean_states_per_eV_per_atom_in_ranges_from_the_fermi_level": {"−1.5 to 0 eV": 0.31, "−0.3 to 0 eV": 0.34, "0 to 0.3 eV": 0.37, "0 to 1.5 eV": 0.38}, "shares_at_the_fermi_level_percent": {"Ca 3d": 35, "Ir 5d": 21, "N 2p": 12, "Au 5d": 2, "the rest": 30}, "states_at_the_fermi_level_per_eV_per_atom_of_its_element": {"Ca 3d": 0.3, "Ir 5d": 0.37, "Au 5d": 0.033, "N 2p": 0.2}}, "structure": {"cell": {"a": 5.041, "c": 3.752}, "sites": [["Ca", "2e", 0, 0.5, 0.5], ["Ir", "1a", 0, 0, 0], ["Au", "1c", 0.5, 0.5, 0], ["N", "1b", 0, 0, 0.5]], "relaxed_in": "r²SCAN", "starting_structure": "a calculated one from the Open Quantum Materials Database"}, "ground_state": {"method": "r²SCAN", "program": "our DFT code", "energy_above_hull_meV_per_atom": 0, "magnetic_order": "none"}, "notes_on_the_results": {"notes": ["Within 1.5 eV of the Fermi level the density of states, per eV and atom and averaged over about 0.1 eV, is highest (0.60) at the upper end of that range. Within 1.5 eV of the Fermi level it is lowest (0.21) at −0.80 eV."]}, "run_times": {"this_property": ["Our DFT code, r²SCAN single point with density of states, 2 runs (5 atoms, 490 k-points, 3,042-point k-mesh for the density of states): 23 s each on 4 vCPUs (AMD EPYC).", "Of these, the runs added for the analysis of the shells (methods run: r²SCAN) used 92 vCPU-seconds.", "Of these, the runs added for the analysis of the Fermi level (methods run: r²SCAN) used 92 vCPU-seconds.", "A calculation may also rest on runs that weren't added for it."]}}